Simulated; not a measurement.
{"material": "amorphous Si₆₃Al₃₇ oxynitride with 19% N", "family": "silicate glasses and oxynitrides", "design": {"base": "Al", "second": "Si", "second_percent": 63, "third": null, "third_percent": 0, "fourth": null, "fourth_percent": 0, "nitrogen": 19}, "nominal_atomic_percent": {"Al": 13.92, "N": 11.85, "O": 50.52, "Si": 23.71}, "method": "One cell of this glass, which learned potentials quenched from the melt and DFT then relaxed. One cell's values scatter about the glass's. Springs kept the hot anions from pairing. So fast a quench leaves more disorder than a real glass has, and the composition may really crystallise or unmix. VASP then calculated the cells in r²SCAN+rVV10 at one k-point, without spin. A cell counts as relaxed if no force is over 0.15 eV/Å. A learned potential proposes how the ions follow a strain or a field, and directions in which it slides are pinned. That can leave one cell's modulus a fifth too high. The moduli are Voigt's averages, an upper bound. Neighbours are counted within 1.32 times the cation's usual distance to its three nearest anions, and their means are over the cations. The mean bond length averages each kind of bond's median. The formation energy is from the elements' crystals and molecules, whose runs had their own cutoff and k-meshes, with no correction. The electrons' responses are plain r²SCAN's. The spectrum is of independent electrons on a finer mesh, with the empty bands raised by HSE06's shift. Tauc's line is fitted where α is 30,000 to 200,000 per cm, and no gap is given where it ends well below the cells' lowest transitions. The index is at 633 nm, from ε∞ in a finite field, with that spectrum's dispersion.", "check_against_measurements": {"summary": "Against measurements on dense films and bulk glasses of oxides and oxynitrides, this method's mean error, and its root-mean-square error in a change, were: density 1% low and 5% (45 cases); Young's modulus 18% low and 21% (29 cases); index 1% high and 3% (34 cases); dielectric constant κ 3% low and 37% (76 cases); Tauc gap 13% low and 23% (31 cases, and 1 with no value). Over amorphous materials of all sorts, they were 1% high and 2% for 50 bond lengths, and 1% high and 13% for 53 coordination numbers. No formation energy or thermal conductivity was compared.", "properties": {"density": {"bar": "met", "least_change_taken_as_resolved": "12%"}, "Young's modulus": {"bar": "missed, with an error in a change of 21% (23% among films), against a bar of 11% and 64% for predicting no change", "least_change_taken_as_resolved": "26%"}, "refractive index": {"bar": "missed, with an error in a change of 4.1% among films, against a bar of 3.5% and 19% for predicting no change", "least_change_taken_as_resolved": "7%"}, "dielectric constant κ": {"bar": "missed, with an error in a change of 37% (45% among films), against a bar of 15% and 90% for predicting no change", "least_change_taken_as_resolved": "45%"}, "Tauc gap": {"bar": "missed, with an error in a change of 23%, against a bar of 9% and 39% for predicting no change", "least_change_taken_as_resolved": "26%"}, "mean bond length": {"bar": "missed, with an error in a change of 2.7% among films, against a bar of 2% and 22% for predicting no change", "least_change_taken_as_resolved": "4%"}, "mean coordination number": {"bar": "missed, with an error in a change of 13% (15% among films), against a bar of 10% and 69% for predicting no change", "least_change_taken_as_resolved": "17%"}}}, "atoms_in_the_cell": {"Al": 14, "N": 12, "O": 51, "Si": 24}, "density_g_per_cm3": 2.688, "youngs_modulus_gpa": 127.606, "mean_coordination": 4.105, "mean_bond_length_angstrom": 1.713, "formation_energy_ev_per_atom": -2.628, "bulk_modulus_gpa": 89.835, "shear_modulus_gpa": 50.506, "failures": [], "structure_from_the_learned_potential": {"cubic_cell_side_angstrom": 10.802, "positions_angstrom": {"Al": [[2.161, 3.91, 9.114], [5.351, 4.914, 6.015], [10.217, 3.756, 4.808], [3.587, 6.706, 4.35], [8.596, 1.55, 4.851], [3.426, 1.079, 4.193], [3.64, 2.401, 7.076], [5.09, 0.635, 9.534], [6.485, 3.065, 3.678], [7.407, 5.923, 4.395], [8.996, 7.969, 9.722], [1.593, 7.623, 3.006], [6.615, 2.392, 6.887], [7.428, 5.909, 9.736]], "N": [[3.642, 5.277, 5.428], [7.716, 1.155, 3.111], [1.45, 2.274, 9.302], [9.463, 1.693, 8.759], [0.759, 6.743, 7.484], [3.691, 0.676, 10.733], [3.247, 6.875, 2.61], [1.117, 10.691, 9.451], [10.304, 0.278, 2.065], [6.695, 8.821, 6.599], [10.188, 8.84, 0.086], [2.664, 0.49, 2.6]], "O": [[8.147, 6.561, 2.634], [8.257, 9.101, 1.962], [9.775, 2.441, 3.662], [4.523, 8.129, 5.157], [6.112, 4.7, 4.387], [1.053, 4.243, 4.932], [3.47, 6.393, 8.378], [10.2, 4.327, 7.895], [3.733, 4.2, 9.76], [5.859, 5.595, 9.076], [6.667, 1.444, 9.609], [0.251, 9.13, 6.029], [5.139, 3.336, 6.865], [0.149, 6.664, 3.052], [1.164, 5.207, 9.606], [7.212, 2.552, 5.234], [0.832, 0.321, 4.444], [7.738, 7.307, 0.146], [7.68, 3.412, 7.774], [9.595, 2.738, 6.109], [10.204, 8.756, 8.442], [3.706, 1.217, 8.345], [8.514, 0.114, 0.148], [9.053, 2.458, 1.016], [5.825, 7.723, 1.888], [5.378, 0.028, 1.797], [7.624, 7.395, 8.587], [2.444, 3.73, 7.276], [3.363, 10.488, 5.321], [6.049, 10.1, 4.224], [1.78, 8.102, 9.56], [6.292, 0.703, 6.952], [5.167, 1.709, 3.701], [1.058, 9.141, 2.503], [3.067, 2.463, 5.327], [9.215, 0.107, 5.538], [2.785, 8.614, 7.181], [7.224, 3.819, 2.292], [3.658, 9.052, 1.127], [9.685, 4.762, 1.69], [9.549, 6.284, 9.451], [2.194, 7.899, 4.743], [4.262, 6.647, 0.081], [7.824, 4.472, 10.581], [5.418, 9.885, 8.823], [9.144, 5.156, 4.318], [0.56, 0.814, 7.019], [6.831, 6.018, 6.328], [9.073, 7.369, 6.443], [7.99, 10.232, 8.547], [6.897, 7.586, 4.329]], "Si": [[7.516, 7.382, 6.99], [10.482, 7.973, 6.985], [9.223, 3.061, 7.706], [2.468, 4.093, 5.641], [0.548, 9.142, 9.707], [7.417, 7.74, 1.682], [10.785, 10.724, 5.781], [3.093, 8.953, 5.643], [2.253, 7.405, 8.159], [6.184, 0.462, 3.114], [9.418, 9.931, 1.1], [6.086, 8.737, 5.035], [3.766, 10.655, 1.403], [6.567, 10.097, 7.725], [8.359, 3.917, 1.145], [10.784, 5.64, 8.649], [1.036, 10.687, 2.854], [9.209, 1.565, 2.338], [8.146, 0.769, 9.519], [0.31, 1.191, 8.623], [4.226, 7.547, 1.418], [4.357, 5.678, 9.59], [2.491, 0.969, 9.621], [9.637, 5.857, 2.835]]}}, "structure_relaxed_by_dft": {"cubic_cell_side_angstrom": 10.794, "positions_angstrom": {"Al": [[2.157, 3.91, 9.119], [5.338, 4.917, 6.009], [10.203, 3.746, 4.813], [3.587, 6.706, 4.334], [8.583, 1.554, 4.84], [3.429, 1.09, 4.192], [3.631, 2.401, 7.07], [5.085, 0.638, 9.537], [6.473, 3.077, 3.663], [7.401, 5.915, 4.39], [8.975, 7.971, 9.707], [1.59, 7.615, 2.999], [6.606, 2.402, 6.873], [7.442, 5.905, 9.713]], "N": [[3.632, 5.288, 5.424], [7.715, 1.155, 3.101], [1.452, 2.267, 9.288], [9.447, 1.691, 8.763], [0.766, 6.729, 7.474], [3.68, 0.678, 10.726], [3.236, 6.867, 2.598], [1.109, 10.675, 9.453], [10.306, 0.273, 2.065], [6.693, 8.829, 6.591], [10.178, 8.815, 0.089], [2.67, 0.495, 2.601]], "O": [[8.132, 6.542, 2.628], [8.251, 9.086, 1.972], [9.765, 2.444, 3.658], [4.526, 8.129, 5.139], [6.097, 4.703, 4.378], [1.041, 4.244, 4.939], [3.472, 6.382, 8.372], [10.206, 4.309, 7.885], [3.732, 4.194, 9.763], [5.867, 5.586, 9.063], [6.663, 1.438, 9.64], [0.247, 9.121, 6.025], [5.126, 3.337, 6.853], [0.142, 6.666, 3.066], [1.152, 5.199, 9.618], [7.196, 2.555, 5.22], [0.836, 0.318, 4.446], [7.736, 7.294, 0.146], [7.667, 3.417, 7.773], [9.572, 2.725, 6.106], [10.199, 8.737, 8.438], [3.71, 1.216, 8.338], [8.517, 0.107, 0.165], [9.063, 2.456, 1.006], [5.817, 7.713, 1.891], [5.381, 0.03, 1.785], [7.604, 7.41, 8.581], [2.44, 3.737, 7.279], [3.371, 10.492, 5.322], [6.035, 10.101, 4.215], [1.782, 8.089, 9.551], [6.295, 0.712, 6.962], [5.163, 1.717, 3.689], [1.073, 9.137, 2.491], [3.055, 2.466, 5.326], [9.197, 0.107, 5.528], [2.795, 8.607, 7.173], [7.229, 3.82, 2.285], [3.659, 9.048, 1.118], [9.686, 4.763, 1.684], [9.517, 6.277, 9.41], [2.192, 7.901, 4.734], [4.266, 6.646, 0.073], [7.839, 4.467, 10.559], [5.415, 9.877, 8.833], [9.129, 5.143, 4.318], [0.552, 0.803, 7.021], [6.814, 6.019, 6.326], [9.064, 7.354, 6.44], [7.989, 10.219, 8.558], [6.907, 7.581, 4.329]], "Si": [[7.503, 7.383, 6.982], [10.476, 7.958, 6.978], [9.209, 3.056, 7.706], [2.463, 4.106, 5.642], [0.548, 9.123, 9.707], [7.409, 7.728, 1.683], [10.768, 10.714, 5.776], [3.095, 8.953, 5.633], [2.258, 7.397, 8.147], [6.186, 0.468, 3.102], [9.422, 9.908, 1.111], [6.092, 8.738, 5.024], [3.766, 10.65, 1.4], [6.564, 10.091, 7.731], [8.363, 3.914, 1.136], [10.776, 5.63, 8.642], [1.044, 10.682, 2.855], [9.207, 1.56, 2.33], [8.144, 0.769, 9.532], [0.303, 1.187, 8.625], [4.219, 7.538, 1.415], [4.365, 5.67, 9.583], [2.488, 0.96, 9.605], [9.63, 5.85, 2.838]]}}, "run_times": ["melt and quench on the learned potential PET-MAD-S 1.6 (with VASP's single points, to correct its pressure), 6 runs (101 atoms): 2,786 to 7,246 s each on 4 vCPUs (AMD EPYC, Intel Xeon).", "r²SCAN+rVV10 relaxation in VASP, 6 runs (101 atoms): 277 to 835 s each on 16 vCPUs (AMD EPYC, Intel Xeon).", "r²SCAN response to a field in VASP, 4 runs (101 atoms): 467 to 1,334 s each on 16 vCPUs (AMD EPYC, Intel Xeon).", "r²SCAN+rVV10 force constants in VASP, 4 runs (101 atoms): 384 to 692 s each on 16 vCPUs (AMD EPYC, Intel Xeon).", "r²SCAN+rVV10 elastic constants in VASP, 6 runs (101 atoms): 530 to 1,155 s each on 16 vCPUs (AMD EPYC, Intel Xeon).", "HSE06 levels in VASP, 4 runs (101 atoms): 84 to 201 s each on 16 vCPUs (AMD EPYC, Intel Xeon).", "r²SCAN optical spectrum in VASP, 4 runs (101 atoms): 309 to 611 s each on 16 vCPUs (AMD EPYC, Intel Xeon)."]}